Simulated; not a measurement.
{"formula": "AuInS2", "space_group": "P6_3/mmc", "property": "orbital make-up of the electronic states", "method": {"name": "r²SCAN, with Löwdin's projections of the states", "program": "our DFT code", "known_error": "In our tests on 61 crystals, our DFT code and VASP agreed within 0.05 eV on a centre and 1 point on a share nine times in ten, but another choice of orbitals often changes a share by 10 to 60% of itself, and typically moves a centre by 0.1 eV, or by 0.3 for an early metal's d and 0.7 for a metal's p."}, "notes": ["Our DFT code projects the states on free atoms' orbitals, made orthogonal by Löwdin's method, and our own script averages over energy, so counts and shares are approximate.", "A shell's centre is the mean energy of the middle 80% of its filled states, over all its element's atoms, and its marks are the means around their 10% and 90% points. Its count includes its share of the bonds, so a formally empty shell has one too.", "Energies are from the valence-band top, and states are counted down to −12 eV, or −17 for In 5s, In 5p and S 3p. A shell may have gaps between its marks, so its centre is a mean and needn't be a level. Weight in a distant band can pull a mark far out, and the centre too.", "The shares of the highest filled and the lowest empty state are means over any states that are degenerate with them. Those within 0.3 eV can differ, since a flatter band nearby can outweigh that state.", "These states are calculated without spin–orbit coupling, which would split Au 5d and In 5p.", "The remaining notes are on the crystal's structure and ground state.", "The gap in r²SCAN is typically 20 to 30% too narrow, by our tests."], "caution": "Some of these results are doubtful; see the notes after them.", "structure": {"cell": {"a": 3.882, "c": 14.609}, "sites": [["Au", "2c", "1/3", "2/3", 0.25], ["In", "2a", 0, 0, 0], ["S", "4f", "1/3", "2/3", 0.0937]], "relaxed_in": "r²SCAN", "starting_structure": "a calculated one, made by putting other elements into a structure from the Materials Project or the Crystallography Open Database and relaxing it with the learned potential PET-OMat"}, "values": {"filled_shells": {"Au 5d": {"electrons_per_atom": 9.6, "centre_eV": -2.61, "lower_mark_eV": -4.4, "upper_mark_eV": -1.2}, "In 5s": {"electrons_per_atom": 0.9, "centre_eV": -6.12, "lower_mark_eV": -12.7, "upper_mark_eV": -2.7}, "In 5p": {"electrons_per_atom": 1.6, "centre_eV": null, "lower_mark_eV": null, "upper_mark_eV": -1.5}, "S 3p": {"electrons_per_atom": 4.7, "centre_eV": -2.92, "lower_mark_eV": -5.9, "upper_mark_eV": -0.7}}, "shares_within_0.3_eV_of_the_valence_band_top_percent": {"S 3p": 74, "Au 5d": 22, "In 5p": 1, "the rest": 2}, "shares_within_0.3_eV_of_the_conduction_band_bottom_percent": {"In 5s": 36, "S 3p": 9, "Au 5d": 8, "In 5p": 1, "the rest": 46}, "shares_of_the_highest_filled_state_percent": {"S 3p": 77, "Au 5d": 21, "the rest": 2}, "shares_of_the_lowest_empty_state_percent": {"In 5s": 38, "Au 5d": 10, "the rest": 51}}, "ground_state": {"method": "r²SCAN", "program": "our DFT code", "energy_above_hull_meV_per_atom": 0, "magnetic_order": "none"}, "notes_on_the_results": {"notes": ["Part of In 5p lies far down, among the s bands, which pull its lower mark down to −13.4 eV, and can pull its centre too, which comes out at −6.23 eV, so neither is given as a value.", "The rest of the states lies in shells that aren't named, such as most elements' outer s, or in no orbital, as between the atoms. At the conduction-band bottom it is so large that the named shells are a poor description. Most metals' empty p shells aren't projected on, so their neighbours' counts and shares take in part of that weight."]}, "run_times": {"this_property": ["Our DFT code, r²SCAN single point with density of states (8 atoms, 192 k-points, 1,156-point k-mesh for the density of states): 10 s on 16 vCPUs (AMD EPYC)."]}}